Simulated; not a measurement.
{"property": "binding energies and charge levels of a defect pair", "host": "silicon", "formula": "Si", "space_group": "Fd-3m", "defect": "Al on a site of Si next to an interstitial H", "symbol": "Al_Si–H_i", "method": "The defects' values and the gaps are calculated by DFT, and not measured. The main ones are the hybrid HSE06's, with r²SCAN's beside them where those were obtained. The program is the DFT code, a plane-wave PAW code, at 420 eV, with one mean-value k-point in each supercell. In every functional the cell is held at r²SCAN's lattice, and the host's sites and the distances between them are r²SCAN's. At each charge r²SCAN relaxed many starts in the small cell (sites, bonds made or broken, spins and random moves), and the best of those in the main cell. HSE06 then relaxed the best few at the charges that might be stable, with further starts where a carrier might settle on one atom. In the main cell the lowest states' energies add r²SCAN's change from that k-point to a 2×2×2 mesh. Charged cells have Kumagai and Oba's correction (Phys. Rev. B 89, 195205), by our own code, with the static permittivity. Band edges are the perfect crystal's in the same functional, a hybrid's from a coarse mesh plus r²SCAN's change to a fine one, and they aren't shifted to the measured gap. As a check of the size, r²SCAN's lowest structures were relaxed again in the large cell. There is no spin–orbit coupling, dispersion term or vibrational energy. Each run's spin is collinear and fixed. Open shells with no net spin were tried only on dangling bonds in a covalent crystal, or where some moments had turned over by themselves. Holes on separate anions were mostly tried only with parallel spins, so their net spin is undecided.", "known_error": "Against 60 measured levels of pairs, most of them in Si and none a deep one in an oxide, this method's HSE06 missed by 0.09 eV on average and by at most 0.42, so close levels or spins may be in the wrong order, and 14 of the 60 came out metastable or at or beyond a band's edge. Against 18 measured binding energies HSE06 missed by 0.21 eV on average and by at most 0.74, nearly always binding too strongly. Other functionals' values weren't checked against measurements. Levels in wide-gap oxides and nitrides are probably less sure, since they move with the share of exact exchange. The large cell moved about 95% of r²SCAN's levels and bindings by 0.09 eV or less, though it tends to move a layered host's further. Searching 61 defects again, with three times the random moves, found a lower state in HSE06 for 5 of them, by 0.2 to 0.5 eV, and at 7 of 183 stable charges.", "definitions": "The two parts are nearest neighbours of their kinds of site, and an interstitial lies beside its partner or on an atom beside it. A binding energy is the separate parts' energy less the pair's, so it's positive where they attract. At a fixed charge the parts share it in the cheapest way that their counted states allow, which may leave a hole (h⁺) or an electron (e⁻) to the crystal. At a given Fermi level each has its own stable charge, and electrons come and go at that level. A neutral defect is the lowest of its neutral state and its charged ones with their carriers given to the crystal, at the band's edge or self-trapped. Each charge has the lowest sites, shape and spin that were found for it, so a level may join states on unlike sites. Levels are thermodynamic. Stable charges, structures and unlabelled values are HSE06's. A level at or just beyond an edge is of a localised state, and may lie inside the real gap, above all where HSE06's is too narrow. Another functional's values are for the same charges, from its own valence band, and may lie outside its own gap. They're left out where no such state was obtained in it, or its lowest isn't counted. A state isn't counted if a carrier has over 30% of its weight spread on the far half of the atoms, so shallow, hydrogen-like levels are missing, and such a donor or acceptor shows as charged across the gap. Nor is one in which the host breaks down at an extreme charge, by joining its anions with more holes than the parts bring or by further atoms leaving their sites, though most that have a milder charge's shape do count, as do most pairs with v_O at +2. Such states weren't searched in full. A state's energy is its cell's less the perfect cell's, with its electrons exchanged at the valence band's top and no reservoir for its atoms. Its nearest atoms are in Å from its middle. An atom's moment is the spin in its share of the cell, which can be a neighbour's dangling bond's. A small v is a vacancy.", "notes_with_values_in_HSE06_unless_they_name_another_method": [], "band_gap_eV": {"HSE06": 1.14, "r2SCAN": 0.77}, "binding_energies": {"at_fixed_charge": [{"reaction": "Al_Si(-1) + H_i(+1) → Al_Si–H_i(0)", "binding_eV": {"HSE06": 1.04, "r2SCAN": 1.01, "r2SCAN_in_the_large_cell": 1.01}}], "by_fermi_level_in_HSE06": [{"fermi_level": "the valence band's top", "reaction": "Al_Si(-1) + H_i(+1) → Al_Si–H_i(0)", "binding_eV": {"HSE06": 1.04}}, {"fermi_level": "mid-gap", "reaction": "Al_Si(-1) + H_i(+1) → Al_Si–H_i(0)", "binding_eV": {"HSE06": 1.04}}, {"fermi_level": "the conduction band's bottom", "reaction": "Al_Si(-1) + H_i(-1) → Al_Si–H_i(0) + 2 e⁻", "binding_eV": {"HSE06": 0.34}}], "between_neutral_defects_in_HSE06": {"binding_eV": {"HSE06": 1.98}, "with_their_carriers_in_the_crystal": ["Al_Si(-1)"]}}, "stable_charges_in_HSE06": [0], "charge_transition_levels": [], "parts_alone": {"Al_Si": {"stable_charges_in_HSE06": [-1], "charge_transition_levels": []}, "H_i": {"stable_charges_in_HSE06": [1, -1], "charge_transition_levels": [{"transition": "(+1/-1)", "above_valence_band_eV": {"HSE06": 0.8, "r2SCAN": 0.56, "r2SCAN_in_the_large_cell": 0.56}, "below_conduction_band_in_HSE06_eV": 0.35}], "levels_of_metastable_charges_between": [{"transition": "(+1/0)", "above_valence_band_eV": {"HSE06": 0.95, "r2SCAN": 0.62, "r2SCAN_in_the_large_cell": 0.59}, "below_conduction_band_in_HSE06_eV": 0.2}, {"transition": "(0/-1)", "above_valence_band_eV": {"HSE06": 0.64, "r2SCAN": 0.5, "r2SCAN_in_the_large_cell": 0.52}, "below_conduction_band_in_HSE06_eV": 0.5}]}}, "states": [{"method": "HSE06, with r²SCAN's change to the finer mesh in its energy", "charge": 0, "stable_for_fermi_levels_eV": [0.0, 1.14], "net_spin_μB": 0, "structure": "One Al lies 0.39 Å from a 4-fold site of Si, with 1 H at 1.71 Å and 4 Si at 2.38 to 3.08 Å. One H lies between the sites, with 1 Si at 1.51 Å and 1 Al at 1.71 Å. Those two atoms are 1.71 Å apart.", "energy_eV": {"HSE06": 83.737}, "of_which_Kumagai_Oba_correction_eV": 0, "nearest_atoms": ["Al -0.37 0.68 0.37", "H 0.37 -0.68 -0.37", "Si 1.38 -1.15 -1.38", "Si -1.59 1.87 -1.30", "Si 1.30 1.87 1.59", "Si -1.60 -0.98 1.60", "Si 2.64 -2.37 0.17", "Si -0.17 -2.37 -2.64"]}, {"method": "HSE06, with r²SCAN's change to the finer mesh in its energy", "charge": -1, "stable_for_fermi_levels_eV": null, "net_spin_μB": 1, "structure": "One H lies between the sites, with 1 Si at 1.68 Å. One Al lies on a 4-fold site of Si, with 4 Si at 2.42 to 2.43 Å and 1 H at 2.83 Å. Those two atoms are 2.83 Å apart. Its largest moments, in μB, are 0.28 on H.", "energy_eV": {"HSE06": 85.861}, "of_which_Kumagai_Oba_correction_eV": 0.104}, {"method": "HSE06, with r²SCAN's change to the finer mesh in its energy", "charge": -2, "stable_for_fermi_levels_eV": null, "net_spin_μB": 0, "structure": "One H lies between the sites, with 1 Si at 1.66 Å. One Al lies on a 4-fold site of Si, with 4 Si at 2.41 to 2.42 Å and 1 H at 2.90 Å. Those two atoms are 2.90 Å apart.", "energy_eV": {"HSE06": 86.624}, "of_which_Kumagai_Oba_correction_eV": 0.397}], "search": {"charges_tried": [-2, -1, 0, 1, 2], "r2SCAN_relaxations_in_the_small_cell": 313, "r2SCAN_relaxations_in_the_main_cell": 22, "HSE06_relaxations": 5}, "host_crystal": {"lattice": "relaxed in r²SCAN", "primitive_cell_Å": ["0.0000 2.7221 -2.7221", "-2.7221 -2.7221 0.0000", "0.0000 2.7221 2.7221"], "atoms_Å": ["Si -2.0415 0.6805 -2.0416", "Si -0.6805 2.0416 2.0416"], "static_permittivity_in_r2SCAN_xx_yy_zz": [11.7, 11.7, 11.7], "supercells": {"small": {"atoms": 64, "nearest_image_Å": 10.9}, "main": {"atoms": 216, "nearest_image_Å": 16.3, "matrix": [[-3, -6, -3], [-3, 0, 3], [-3, 0, -3]], "k_point": [0.23, -0.23, -0.25]}, "large": {"atoms": 512, "nearest_image_Å": 21.8}}}, "run_times": ["search of many r²SCAN relaxations, four at a time, in the small cell, 9 runs (64 to 65 atoms): 233 to 1,896 s each on 16 vCPUs (AMD EPYC).", "r²SCAN relaxation, in the main cell, 23 runs: 70 to 354 s each on 8 vCPUs (AMD EPYC).", "HSE06 band edges, in the primitive cell (2 atoms): 7 s on 32 vCPUs (AMD EPYC).", "r²SCAN band edges, in the primitive cell, 2 runs (2 atoms): 6 to 14 s each on 32 vCPUs (AMD EPYC).", "HSE06 relaxation, in the main cell, 6 runs: 7 to 21 s each on one H100.", "r²SCAN single point, in the main cell on 2×2×2 k-points, 12 runs: 87 to 278 s each on 16 vCPUs (AMD EPYC).", "r²SCAN single point, in the main cell, 4 runs: 58 to 113 s each on 8 vCPUs (AMD EPYC).", "r²SCAN relaxation, in the large cell: 113 s on 32 vCPUs (AMD EPYC).", "r²SCAN relaxation, in the large cell: 8 s on one H100."]}